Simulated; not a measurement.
{"material": "W on Ga₂AsSb(110)", "family": "semiconductors under one contact", "design": {"semiconductor": "Ga2AsSb", "face": "(110)", "contact": "W"}, "name": "W on Ga₂AsSb(110)", "semiconductor": "Ga2AsSb", "semiconductor_face": "(110)", "contact": "W", "contact_structure": "bcc", "contact_space_group": "Im-3m", "spin": "none, so any magnetic order is left out", "terminating_element": null, "segregated_element": null, "method": "Periodic cells of alternating semiconductor and contact, each with two interfaces and its own orientation of the contact, which takes the strain. The learned potential PET-MAD chose each cell's endings and arrangement. Our DFT code then relaxed all but the semiconductor's middle in r²SCAN (PAW, 480 eV). A barrier joins r²SCAN's Fermi level to the bulk's HSE06 band edges through the electrostatic potential in that middle, with spin–orbit coupling in the valence edge. It and the interface energy are means of the cell's two interfaces. The interface energy is against the bulk semiconductor and the strained contact, whose strain energy is the learned potential's, at the chemical potentials given, which are in the middle of any range that is left free, and against the pure element for any added atoms. That with no reservoir has each cell at the potentials that favour it least, of those that the two crystals allow with the difference between the two mixed elements held as given. A relaxation has settled once its forces are under 0.12 eV/Å and the next step promises under 0.03 eV, or once they are under 0.35 eV/Å and two steps have gained under 0.03 eV.", "check_against_measurements": {"summary": "The calculated electron barriers were compared with 84 published values, for cleanly laid metals and a few silicides on 16 semiconductors, and their difference between two semiconductors under one contact was 0.42 eV off (root mean square), or 0.38 eV without two partly finished cases. Diamond, SiC, GaN and ZnO were then set aside, as their barriers had been 0.6 to 1.2 eV off in separate checks of changing the contact, and on the other eleven it was 0.30 eV off, against 0.58 eV for predicting none, with barriers that were 0.16 eV too low on average, and nearly 0.4 eV on ZnS, ZnTe and CdTe. The difference between two contacts on one III–V crystal was worse than predicting none, and so was that between two nitrides or other such compounds on Si or Ge. On Ge, counting a later comparison, six of the seven contacts that were calculated under 0.35 eV measure 0.49 to 0.60. The ordered alloys, InAs, GaSb, AlSb, AlP, BP, BAs, BeTe, CdSe, the polar faces of CdS, compound contacts on any of these but Si and Ge, hole barriers, interface energies and the effect of changing the face are unchecked.", "properties": {"electron barrier": {"bar": "missed, with an error in a change of 0.42 eV, against a bar of 0.40 and 1.50 for predicting no change, once two partly finished cases are counted", "least_change_taken_as_resolved": "0.45 eV"}}, "failed": {"a barrier's change between two contacts on one III–V crystal": "an error in a change of 0.22 eV, against a bar of 0.40 and 0.17 for predicting no change", "a barrier's change between two nitrides or other such compounds on Si or Ge": "an error in a change of 0.36 eV, against a bar of 0.40 and 0.26 for predicting no change"}}, "notes": ["with one cell, the barrier is that of the arrangement found, and another search could give a different one", "arsenic's chemical potential is against its layers as r²SCAN relaxed them, which lie much further apart than in grey arsenic", "every interface is clean and at 0 K; the search lets the outer 3 to 4 Å of each crystal mix, which for a reactive metal can take up most or all of the contact, as that may be only 11 Å thick", "the search is short and can miss the lowest arrangement, and the barriers have no image lowering or band bending", "the k-mesh is shifted to leave out the zone's centre, so states at a band's very edge aren't sampled; a negative barrier means that the Fermi level lies in the band, and its size is rough", "VASP supplied the band edges' small steps from the k-mesh to the true extrema, and the spin–orbit shift", "the two mixed elements' chemical potentials differ as the energies of formation of GaAs and GaSb do, or as nearly as the contact allows", "Ga₂AsSb is an ordered crystal, which stands for the alloy with equal parts", "a parent compound's calculated gap is 0.2 to 0.4 eV too narrow, so this crystal's is probably narrower than the real alloy's"], "caution": "Some of these results are doubtful; see the notes after them.", "electron_barrier_eV": 0.24, "hole_barrier_eV": 0.17, "hse06_band_gap_eV": 0.41, "interface_energy_J_per_m2": 1.96, "interface_energy_with_no_reservoir_J_per_m2": 2.02, "values_are": "means over the cells", "cells_without_a_result": 0, "barrier_standard_error_eV": 0.14, "barrier_standard_error_is": "from the 0.14 eV by which such a contact's cells usually scatter", "chemical_potentials_against_the_elements_eV": {"Ga": -0.2, "As": -0.63, "Sb": -0.2, "W": 0.0}, "cells": [{"contact_face": "(211)", "contact_strains_percent": [2.8, -2.4], "area_angstrom2": 98.6, "formula": "As21Ga46Sb21W79", "electron_barrier_eV": 0.24, "hole_barrier_eV": 0.17, "interface_energy_J_per_m2": 1.96, "rough_electron_barriers_at_the_semiconductors_upper_and_lower_faces_from_the_field_in_its_middle_eV": [0.3, 0.19], "depth_of_the_deepest_atom_whose_bonding_differs_from_the_bulks_angstrom": 4.1, "k_mesh": [4, 2, 1], "largest_force_eV_per_angstrom": 0.099, "relaxation_settled": true, "thickest_mixed_layer_angstrom": 0.1, "contact_atoms": 79, "contact_atoms_over_3.6_angstrom_from_the_semiconductors": 47, "structure_from_the_learned_potential": {"lattice_angstrom": [[4.176, 5.905, 0.0], [-12.527, 5.905, 0.0], [-3.342, 5.044, 35.15]], "species": ["W", "W", "W", "W", "W", "W", "W", "W", "W", "W", "W", "W", "W", "W", "W", "W", "W", "W", "W", "W", "W", "W", "W", "W", "Ga", "Sb", "Ga", "Ga", "As", "As", "Ga", "As", "Ga", "As", "Ga", "Ga", "Ga", "Sb", "Ga", "Ga", "Ga", "Sb", "Sb", "Sb", "As", "Ga", "As", "Ga", "As", "Ga", "As", "Ga", "Ga", "Sb", "Ga", "Sb", "Ga", "Sb", "Ga", "Sb", "As", "Ga", "As", "Ga", "As", "Ga", "As", "Ga", "Ga", "Sb", "Ga", "Sb", "Ga", "Sb", "Ga", "Sb", "As", "Ga", "As", "Ga", "As", "Ga", "As", "Ga", "Ga", "Sb", "Ga", "Sb", "Ga", "Sb", "Ga", "Sb", "As", "As", "Ga", "As", "As", "Ga", "Ga", "Ga", "Ga", "Sb", "Sb", "Ga", "Ga", "Sb", "Ga", "Sb", "Ga", "Ga", "As", "W", "W", "W", "W", "W", "W", "Ga", "W", "W", "W", "W", "W", "W", "W", "W", "W", "W", "W", "W", "W", "W", "W", "W", "W", "W", "W", "W", "W", "W", "W", "W", "W", "W", "W", "W", "W", "W", "W", "W", "W", "W", "W", "W", "W", "W", "W", "W", "W", "W", "W", "W", "W", "W", "W", "W", "W"], "cartesian_positions_angstrom": [[-1.52, 4.644, -14.281], [3.692, 6.103, -14.256], [-7.796, 7.593, -14.287], [-10.407, 6.851, -14.271], [1.088, 5.374, -14.243], [-2.559, 9.055, -14.268], [-5.177, 8.331, -14.277], [-4.129, 3.89, -14.257], [-5.538, 5.849, -13.078], [-8.13, 5.078, -13.044], [-2.947, 6.608, -12.993], [-1.914, 2.177, -12.936], [0.743, 2.905, -12.94], [-6.555, 10.282, -12.927], [-9.179, 9.586, -12.906], [-0.306, 7.375, -12.895], [-0.637, 4.838, -11.744], [-9.553, 6.996, -11.77], [1.938, 5.608, -11.697], [-6.906, 7.778, -11.759], [-3.242, 4.176, -11.706], [-12.222, 6.424, -11.689], [-4.259, 8.558, -11.65], [-5.873, 3.512, -11.629], [-4.878, 6.199, -10.638], [-1.799, 6.923, -10.426], [-7.534, 5.549, -10.464], [-1.303, 2.408, -10.335], [-6.321, 11.014, -10.342], [-8.742, 8.888, -10.348], [-11.17, 8.037, -9.696], [0.71, 4.618, -9.507], [3.452, 5.274, -9.387], [-4.364, 4.189, -9.355], [-5.83, 8.641, -9.45], [-3.27, 9.31, -9.086], [-8.3, 5.539, -7.505], [-2.051, 1.783, -7.526], [-4.236, 5.795, -7.26], [0.16, 5.902, -7.319], [-8.471, 11.826, -7.114], [-2.144, 7.414, -7.366], [-10.404, 7.215, -7.283], [-6.353, 7.353, -7.246], [-8.351, 4.429, -5.22], [-6.264, 8.96, -5.22], [-4.176, 4.429, -5.22], [-6.264, 3.055, -5.22], [-8.351, 10.334, -5.22], [2.088, 3.055, -5.22], [0.0, 4.429, -5.22], [-2.088, 3.055, -5.22], [-8.351, 5.803, -3.132], [-6.264, 7.381, -3.132], [-4.176, 5.803, -3.132], [-2.088, 7.381, -3.132], [-8.351, 11.708, -3.132], [-10.439, 7.381, -3.132], [0.0, 5.803, -3.132], [-2.088, 1.476, -3.132], [-8.351, 4.429, -1.044], [-6.264, 8.96, -1.044], [-4.176, 4.429, -1.044], [-6.264, 3.055, -1.044], [-8.351, 10.334, -1.044], [2.088, 3.055, -1.044], [0.0, 4.429, -1.044], [-2.088, 3.055, -1.044], [-8.351, 5.803, 1.044], [-6.264, 7.381, 1.044], [-4.176, 5.803, 1.044], [-2.088, 7.381, 1.044], [-8.351, 11.708, 1.044], [-10.439, 7.381, 1.044], [0.0, 5.803, 1.044], [-2.088, 1.476, 1.044], [-8.351, 4.429, 3.132], [-6.264, 8.96, 3.132], [-4.176, 4.429, 3.132], [-6.264, 3.055, 3.132], [-8.351, 10.334, 3.132], [2.088, 3.055, 3.132], [0.0, 4.429, 3.132], [-2.088, 3.055, 3.132], [-8.351, 5.803, 5.22], [-6.264, 7.381, 5.22], [-4.176, 5.803, 5.22], [-2.088, 7.381, 5.22], [-8.351, 11.708, 5.22], [-10.439, 7.381, 5.22], [0.0, 5.803, 5.22], [-2.088, 1.476, 5.22], [-4.249, 4.462, 7.193], [-8.366, 10.244, 7.18], [-6.415, 3.253, 7.122], [0.092, 4.302, 7.271], [-8.392, 4.654, 7.414], [-6.18, 9.083, 7.197], [-2.14, 3.105, 7.331], [-10.367, 8.732, 7.546], [-4.66, 6.226, 8.853], [-7.037, 7.408, 9.233], [-2.426, 7.678, 9.377], [0.759, 5.128, 9.531], [-8.132, 10.66, 9.577], [-3.072, 1.858, 9.58], [-10.072, 8.468, 10.168], [-0.273, 1.678, 10.351], [-1.642, 5.543, 10.688], [-6.022, 9.395, 10.775], [-4.985, 4.802, 10.89], [2.781, 4.766, 11.83], [-11.284, 5.574, 11.863], [-0.85, 8.378, 11.864], [0.199, 4.052, 11.861], [-2.439, 3.285, 11.914], [-6.028, 7.005, 11.926], [-8.646, 6.223, 11.919], [-3.481, 7.726, 11.96], [-6.482, 4.532, 13.067], [-10.093, 8.268, 13.062], [1.394, 6.724, 13.116], [-7.502, 8.95, 13.121], [-4.871, 9.669, 13.124], [-3.784, 5.265, 13.147], [-0.18, 1.57, 13.149], [-1.193, 5.993, 13.209], [-10.42, 5.771, 14.394], [-4.196, 2.801, 14.419], [-8.867, 10.928, 14.401], [1.056, 4.271, 14.423], [-1.565, 3.531, 14.435], [-2.616, 7.971, 14.436], [-5.231, 7.221, 14.453], [-7.822, 6.503, 14.459], [-0.342, 6.246, 15.729], [-2.958, 5.504, 15.744], [2.261, 6.975, 15.692], [-6.611, 9.204, 15.691], [-5.564, 4.756, 15.699], [-9.221, 8.462, 15.691], [-4.0, 9.939, 15.703], [0.709, 1.818, 15.702], [-0.698, 3.773, 17.01], [-3.309, 3.04, 17.015], [1.916, 4.515, 16.993], [-6.963, 6.732, 17.014], [-1.743, 8.215, 17.024], [-9.568, 5.994, 17.005], [-4.356, 7.473, 17.019], [-7.997, 11.163, 16.984], [-1.036, 1.32, 18.293], [0.527, 6.489, 18.302], [-10.949, 7.957, 18.292], [-7.297, 4.278, 18.312], [-2.088, 5.748, 18.31], [-5.733, 9.44, 18.304], [-4.697, 5.012, 18.319], [-8.339, 8.697, 18.293], [2.789, 4.755, 19.56], [0.169, 4.014, 19.593], [-7.125, 11.407, 19.577], [-3.476, 7.717, 19.632], [-2.443, 3.281, 19.615], [-6.086, 6.975, 19.631], [-0.869, 8.456, 19.615], [-8.689, 6.243, 19.62]]}, "structure_relaxed_in_r2scan": {"lattice_angstrom": [[4.176, 5.905, 0.0], [-12.527, 5.905, 0.0], [-3.337, 5.005, 35.092]], "species": ["W", "W", "W", "W", "W", "W", "W", "W", "W", "W", "W", "W", "W", "W", "W", "W", "W", "W", "W", "W", "W", "W", "W", "W", "Ga", "Sb", "Ga", "Ga", "As", "As", "Ga", "As", "Ga", "As", "Ga", "Ga", "Ga", "Sb", "Ga", "Ga", "Ga", "Sb", "Sb", "Sb", "As", "Ga", "As", "Ga", "As", "Ga", "As", "Ga", "Ga", "Sb", "Ga", "Sb", "Ga", "Sb", "Ga", "Sb", "As", "Ga", "As", "Ga", "As", "Ga", "As", "Ga", "Ga", "Sb", "Ga", "Sb", "Ga", "Sb", "Ga", "Sb", "As", "Ga", "As", "Ga", "As", "Ga", "As", "Ga", "Ga", "Sb", "Ga", "Sb", "Ga", "Sb", "Ga", "Sb", "As", "As", "Ga", "As", "As", "Ga", "Ga", "Ga", "Ga", "Sb", "Sb", "Ga", "Ga", "Sb", "Ga", "Sb", "Ga", "Ga", "As", "W", "W", "W", "W", "W", "W", "Ga", "W", "W", "W", "W", "W", "W", "W", "W", "W", "W", "W", "W", "W", "W", "W", "W", "W", "W", "W", "W", "W", "W", "W", "W", "W", "W", "W", "W", "W", "W", "W", "W", "W", "W", "W", "W", "W", "W", "W", "W", "W", "W", "W", "W", "W", "W", "W", "W", "W"], "cartesian_positions_angstrom": [[-1.506, 4.635, -14.256], [3.715, 6.11, -14.235], [-7.777, 7.601, -14.271], [-10.387, 6.872, -14.263], [1.095, 5.39, -14.226], [-2.545, 9.063, -14.253], [-5.153, 8.334, -14.259], [-4.115, 3.9, -14.236], [-5.525, 5.84, -13.039], [-8.128, 5.085, -13.029], [-2.938, 6.586, -12.966], [-1.894, 2.169, -12.901], [0.747, 2.916, -12.917], [-6.55, 10.268, -12.942], [-9.185, 9.578, -12.902], [-0.298, 7.357, -12.87], [-0.632, 4.846, -11.713], [-9.555, 7.016, -11.791], [1.96, 5.594, -11.678], [-6.886, 7.785, -11.757], [-3.223, 4.132, -11.673], [-12.193, 6.431, -11.671], [-4.243, 8.55, -11.63], [-5.858, 3.5, -11.627], [-4.834, 6.167, -10.555], [-1.906, 6.903, -10.39], [-7.525, 5.554, -10.47], [-1.296, 2.401, -10.312], [-6.204, 10.952, -10.369], [-8.735, 8.904, -10.34], [-11.142, 8.027, -9.695], [0.743, 4.604, -9.501], [3.542, 5.302, -9.41], [-4.418, 4.075, -9.317], [-5.764, 8.555, -9.443], [-3.218, 9.346, -9.027], [-8.31, 5.54, -7.493], [-2.075, 1.814, -7.552], [-4.266, 5.786, -7.259], [0.165, 5.893, -7.335], [-8.505, 11.83, -7.116], [-2.152, 7.365, -7.346], [-10.43, 7.208, -7.284], [-6.372, 7.352, -7.245], [-8.351, 4.429, -5.22], [-6.264, 8.96, -5.22], [-4.176, 4.429, -5.22], [-6.264, 3.055, -5.22], [-8.351, 10.334, -5.22], [2.088, 3.055, -5.22], [0.0, 4.429, -5.22], [-2.088, 3.055, -5.22], [-8.351, 5.803, -3.132], [-6.264, 7.381, -3.132], [-4.176, 5.803, -3.132], [-2.088, 7.381, -3.132], [-8.351, 11.708, -3.132], [-10.439, 7.381, -3.132], [0.0, 5.803, -3.132], [-2.088, 1.476, -3.132], [-8.351, 4.429, -1.044], [-6.264, 8.96, -1.044], [-4.176, 4.429, -1.044], [-6.264, 3.055, -1.044], [-8.351, 10.334, -1.044], [2.088, 3.055, -1.044], [0.0, 4.429, -1.044], [-2.088, 3.055, -1.044], [-8.351, 5.803, 1.044], [-6.264, 7.381, 1.044], [-4.176, 5.803, 1.044], [-2.088, 7.381, 1.044], [-8.351, 11.708, 1.044], [-10.439, 7.381, 1.044], [0.0, 5.803, 1.044], [-2.088, 1.476, 1.044], [-8.351, 4.429, 3.132], [-6.264, 8.96, 3.132], [-4.176, 4.429, 3.132], [-6.264, 3.055, 3.132], [-8.351, 10.334, 3.132], [2.088, 3.055, 3.132], [0.0, 4.429, 3.132], [-2.088, 3.055, 3.132], [-8.351, 5.803, 5.22], [-6.264, 7.381, 5.22], [-4.176, 5.803, 5.22], [-2.088, 7.381, 5.22], [-8.351, 11.708, 5.22], [-10.439, 7.381, 5.22], [0.0, 5.803, 5.22], [-2.088, 1.476, 5.22], [-4.245, 4.505, 7.218], [-8.363, 10.246, 7.202], [-6.411, 3.281, 7.112], [0.088, 4.325, 7.303], [-8.394, 4.668, 7.416], [-6.178, 9.1, 7.181], [-2.141, 3.125, 7.346], [-10.382, 8.712, 7.54], [-4.66, 6.308, 8.9], [-7.091, 7.375, 9.241], [-2.381, 7.715, 9.372], [0.768, 5.144, 9.579], [-8.105, 10.556, 9.618], [-3.062, 1.869, 9.545], [-10.045, 8.549, 10.137], [-0.256, 1.682, 10.332], [-1.695, 5.487, 10.603], [-5.929, 9.386, 10.719], [-4.924, 4.762, 10.86], [2.813, 4.746, 11.835], [-11.286, 5.543, 11.866], [-0.869, 8.345, 11.852], [0.177, 4.045, 11.863], [-2.446, 3.277, 11.905], [-6.032, 6.974, 11.894], [-8.66, 6.2, 11.896], [-3.515, 7.74, 11.918], [-6.475, 4.519, 13.056], [-10.085, 8.235, 13.033], [1.394, 6.715, 13.106], [-7.498, 8.943, 13.094], [-4.861, 9.669, 13.1], [-3.791, 5.27, 13.127], [-0.18, 1.557, 13.121], [-1.202, 5.98, 13.165], [-10.43, 5.752, 14.378], [-4.198, 2.78, 14.407], [-8.879, 10.902, 14.391], [1.047, 4.245, 14.396], [-1.577, 3.52, 14.42], [-2.632, 7.946, 14.4], [-5.23, 7.213, 14.429], [-7.829, 6.479, 14.434], [-0.345, 6.224, 15.696], [-2.956, 5.488, 15.715], [2.263, 6.949, 15.656], [-6.61, 9.176, 15.662], [-5.563, 4.734, 15.662], [-9.219, 8.432, 15.669], [-3.997, 9.916, 15.679], [0.702, 1.795, 15.681], [-0.698, 3.743, 16.982], [-3.306, 3.014, 16.99], [1.913, 4.49, 16.97], [-6.96, 6.704, 16.986], [-1.742, 8.192, 17.003], [-9.57, 5.965, 16.985], [-4.352, 7.446, 16.991], [-7.997, 11.142, 16.953], [-1.02, 1.296, 18.263], [0.541, 6.466, 18.262], [-10.94, 7.934, 18.264], [-7.291, 4.252, 18.273], [-2.073, 5.724, 18.273], [-5.727, 9.415, 18.271], [-4.687, 4.995, 18.284], [-8.33, 8.669, 18.256], [2.8, 4.727, 19.528], [0.185, 3.994, 19.561], [-7.116, 11.365, 19.553], [-3.468, 7.693, 19.602], [-2.431, 3.257, 19.567], [-6.078, 6.944, 19.599], [-0.856, 8.44, 19.58], [-8.681, 6.216, 19.595]]}}], "notes_on_the_results": {"notes": ["at electron barriers under 0.19 eV the Fermi level is inside r²SCAN's own conduction band, whose electrons may hold the barrier up", "the search could add or remove atoms at the chemical potentials given, as if from a reservoir, and the interface energy includes what that gained; had the two crystals been their only source, with pure elements left over or the alloy's proportions shifted, the same cells would give 2.02 J/m², or less if those elements reacted in turn"]}, "run_times": ["structure search with the learned potential PET-MAD, 5 runs (91 to 167 atoms): 364 to 667 s each on 16 vCPUs (AMD EPYC, Intel Xeon).", "r²SCAN relaxation in our DFT code (167 atoms): 371 s on 16 vCPUs (AMD EPYC).", "r²SCAN single point in our DFT code (167 atoms): 324 s on 60 vCPUs (Intel Xeon)."]}